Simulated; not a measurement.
{"formula": "Ba2Ag12Al5", "space_group": "R-3m", "property": "Bader charges", "method": {"name": "r²SCAN, with Bader's analysis of the density", "program": "our DFT code", "known_error": "In our tests on over 100 crystals, our DFT code's and VASP's mean charges of an element differed by 0.01 e in the median, and by about 0.3 e at most, in perchlorates, where our DFT code's match a calculation with all the electrons."}, "notes": ["Sites are numbered by element in the order of the structure's list, and are given only where an element's atoms differ by 0.05 e or more.", "A Bader charge is not an oxidation state: in a salt it's usually smaller, and in an alloy it also counts how the atoms share the space.", "Our own script averages the atoms' charges, and gives any maximum of the density on a bond between two like atoms of a non-metal or metalloid to those atoms.", "Electrons between the atoms, as in an electride, count as an atom's unless the density has a maximum there."], "values": {"mean_charges_e": {"Ba": 1.27, "Ag": -0.54, "Al": 0.8}, "charges_of_unlike_sites_e": {"Ag1": -0.45, "Ag2": -0.64, "Al1": 0.44, "Al2": 1.04}, "mean_basin_volumes_Å3": {"Ba": 25.9, "Ag": 21.6, "Al": 13.4}}, "structure": {"cell": {"a": 9.656, "c": 14.055}, "sites": [["Ba", "6c", 0, 0, 0.3543], ["Ag", "18f", 0.2916, 0, 0], ["Ag", "18h", 0.1537, 0.8463, 0.183], ["Al", "6c", 0, 0, 0.0945], ["Al", "9d", 0.5, 0, 0.5]], "relaxed_in": "r²SCAN", "starting_structure": "a calculated one from the Alexandria database"}, "ground_state": {"method": "r²SCAN", "program": "our DFT code", "energy_above_hull_meV_per_atom": 40, "magnetic_order": "none"}, "run_times": {"this_property": ["Our DFT code, r²SCAN single point with Bader charges (19 atoms, 256 k-points): 14 s on 16 vCPUs (AMD EPYC)."]}}